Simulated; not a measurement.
{"film": "W", "face": "W(110)", "precursor": "WOF4", "co_reactants": ["Al(CH3)3"], "about": "A calculated cycle of thermal atomic layer deposition (ALD), in growth on one face of the film itself, so it says nothing of nucleation on another material. Its values are calculated, and use a measurement only where they say so. The precursor and the process may never have been tried, and volatility wasn't calculated. * marks an adsorbed species, (g) a gas and (s) a solid. Formulas show which atoms are joined, and no multiple bonds.", "caveat": "In rev-vdW-DF2's tests of this slab with Cl, CO and an adatom, a finer k-mesh than the energies' moved an energy of adsorption by up to 0.04 eV (2.1%), a wider cell (where the site was the same) by 0.010 eV (0.5%), and more held layers by 0.02 eV (0.8%), where the percentages are of those energies' mean size.", "series": ["Thermal ALD on W(110) with Al(CH3)3, in which the metal's precursor changes", "Thermal ALD on W(110) from WOF4, in which the co-reactant changes", "Thermal ALD from WOF4 and Al(CH3)3, in which the film or its face changes"], "conditions": "WOF4 at 10 Pa for 2 s, then Al(CH3)3 at 100 Pa for 10 s, each followed by 5 s in vacuum. Single Al(CH3)3 units are in equilibrium with larger molecules, which are taken to land as such units with no barrier.", "method": {"slab": "The slab was cut from the crystal at rev-vdW-DF2's lattice (a = 3.172 Å), and is 6.7 Å thick, with its lowest 50% of atoms held.", "dft": "Plane-wave PAW DFT in our DFT code. Each adsorbed fragment and each step was calculated alone on a slab about 11 to 14 Å wide. Learned potentials proposed poses and paths, and rev-vdW-DF2 gave the structures and the adsorbates' harmonic vibrations. r²SCAN+rVV10, optB88-vdW and RPBE are single points on those. optB88-vdW is close kin to rev-vdW-DF2, so their agreement shows little. RPBE has no dispersion, and can leave a molecule unbound on those structures, which acts as a false barrier to its landing, so its kinetics means little for bulky precursors.", "network": "The steps were listed by rule: the loss of each ligand, the scissions of small fragments, chosen transfers of H and of ligands, and the ways to volatile products. A step outside that list may be faster. A metal complex or silane that any of our cycles doses is taken only in the pose in which it lands, even where a step makes it on the face. Some have a form that is lower by 0.2 to about 2 eV, so such a step can be far too slow. No step here joins C* to C2*, which can matter. The co-reactant by itself runs on all this cycle's steps, which depend on the precursor's ligands, so its own deposit, and whether growth counts as self-limited, can differ greatly between cycles on one face.", "rates": "Harmonic transition-state theory, on the adsorbates' own modes less a saddle's lowest, with those under 50 cm⁻¹ raised to that, and ideal gases with their full entropy. There's no tunnelling, and equivalent paths count once. Diffusion and a molecule's landing in its adsorbed state are assumed to have no barrier. An atom joins or leaves a solid, with no barrier, as a bare adatom. On a flat face a lone one usually lies well above the solid, so the last ligand may leave more easily at a real step or island. A metal atom can also do so with one of the face's O, as at a kink, and in a further run with one halogen. Either can give etching, which may or may not be real. Where DFT's layers of a compound film's own elements, or of Al or Zn, gather into islands, atoms also pass straight between those and the solids, which can speed etching as well as growth, though a step's values are a lone adatom's. Other atoms first have to leave theirs.", "simulation": "Our own mean-field rate equations, with 15 sites a nm² and nothing fitted to measurements, ran from the clean face for up to 100 cycles. Residues can go on building up for thousands, so even a growth that isn't marked as still changing may later fall, or stop. By-products never return, one with a metal, Si or B but no C or H leaves no faster than its vapour pressure in that functional allows (where it isn't also a reactant, and the calculated solids and 100 Pa of O2 can make it up; RPBE's is often many powers of ten above the others', and can give false etching), and the face keeps its structure. In a cycle, residues stay on top and block the face, and a solid that their chemical potentials favour is only noted. The precursor was also run by itself, on the steps that all its cycles on this face share, and once more with its metal's carbides, nitrides, oxides and phosphides free to grow and one atomic layer of the film within reach. Any carbon of its own can also become graphite, with no barrier, in a third such run, and in no other. In those three its own O, and its N except on a nitride, are crowded as its other fragments are. No other solid has a surface of its own, so the model can miss the growth of an oxide that ends a real window. The cycles ended sooner only where they repeated exactly, or were very slow to integrate. Any others are marked as still changing if their deposit varied by over 5% plus 0.005 atoms a nm² in the last 30, unless they swing. A swing's mean can depend on the time steps. Bare foreign adatoms that are under 1e-20 a site name no solid, unless the face also holds islands of them, or bare carbon chains.", "crowding": "A fragment's binding weakens as in DFT's layers of it, or of one with the same two or more atoms other than H, and steeply beyond the densest, which a small cell can make too sharp for a large ligand. Any other, and NH3, is raised by the layer's spreading pressure times its van der Waals footprint, and if it's volatile by at most its binding. Any attraction in DFT's layers is left out, unless single atoms gather into islands. A gas with a calculated vapour pressure counts as volatile above 1e-4 Pa, a sharp switch that can itself start or stop the growth. Only this cycle's own layers lend their curves, so another cycle on this face may crowd the same fragment differently. A molecule that may lie on top of the layer takes almost no room, so one that evaporates slowly can pile up past a layer. A metal complex's saddle is raised as its reactants are, and any other by the mean of its two sides. There are no hydrogen bonds between unlike species, so NH3 and H2O are hindered too much. In 5678 of our rev-vdW-DF2 calculations of a fragment or a saddle in a layer of another, made after this rule was chosen, the mean rise was 0.52 eV, and 0.80 eV by this rule, whose mean error was 0.50 eV (77% of the rises' mean size). 40% of those layers were of O, CO, Cl or F, and 75% on pure metals. A full layer can jam, since a step's products need their whole size in it, which can give a false lack of growth. Growth can be very sensitive to those sizes: making one residue 7% smaller cut one cycle's a hundredfold, and giving fragments that differ only in H their own sizes, in place of one, moved some onsets by over 200 K, in several functionals alike. The model also assumes that H crowds only H, that bare metal atoms crowd only each other, that a co-reactant's own O, N, halogen, Si, B, Al or Zn species crowd only each other (but for O beside a halide or oxide precursor), and that all the rest crowd each other. In DFT's layers those groups do crowd each other. The assumption stands in for a real layer's defects and for reactions on top of it, so the groups' amounts can add up to more than a real face holds. One further run has a single group."}, "checks_against_measurements": ["This model missed our pass mark against published processes (70% of each outcome right, and temperatures within 50 K, better than guessing their median and 75% in order). So did an earlier version, whose cases guided its changes. It ran at its own doses, on flat faces, and is fitted to no case, but wasn't built blind to any. Growth counted, self-limited or not, at any temperature that the paper tried, unless one foreign solid stayed favoured. The figures are rev-vdW-DF2's. Its new cases are too few for a pass. Of 6 processes that grew the metal, it grew it in 3, but all of those are just old cases with one more dose. In 6 that grew an oxide or a nitride, it grew no metal, but nothing else either. For 7 precursors, its temperatures of decomposition were a mean 219 K from the published ones (42% of the absolute temperature; +162 K with its sign), or 120 K (23%; +40 K) if their carbon can become graphite, against 85 K for guessing their median. Many of the published ones are only upper bounds, and one is disputed. On the old cases, which are no test of the changes, it grew the metal in 19 of the 24 that did (RPBE in 4, and rev-vdW-DF2 in 2 if every adsorbate crowds every other), and wrongly in 3 of the 11 that didn't. It was off by 78 K (16%; +58 K) in 18 lowest reported temperatures of growth, against 47 K for guessing, and by 267 K (50%; +255 K) in 8 of decomposition, or 126 K (24%; +37 K) with graphite, against 86 K. Temperatures outside 50 to 650 °C count as those ends, and without graphite 9 of the 15 precursors didn't decompose below 650 °C. Most of the processes that grew the metal burn the ligands of Ru, Rh or Ir, and none confirms the model's growth from a chloride, or of a silicide or an aluminide.", "The model also missed our pass mark on published processes for Co, Cu, Ni, Pt, W and four nitrides, with no silicide or aluminide among them. They were listed beforehand, but the model was then changed after runs on closely related cycles, and a few weren't calculated. In rev-vdW-DF2 it grew the metal in 13 of 15 that did (7 if every adsorbate crowds every other, and 4 in RPBE), though two of those were only a Cu precursor's own decomposition. The count stayed at 13 until more of nitrogen's steps were added, which made it 14, but that came after these results had been seen, so the gain is no test. It grew the metal in just 2 of 12 more that had been set aside as poorer tests. It grew a conducting nitride in 2 of 10 that did, and only from 450 °C. Of 28 that gave an oxide, another nitride or nothing, it wrongly grew the conductor in 11 (4 with that crowding), and nothing in 14. With O₂ or O₃ as the only co-reactant, all 12 processes of Co, Cu, Ni and W really gave oxides, but it gave the metal in 7. It was off by a mean 122 K (23% of the absolute temperature; +89 K with its sign) in 11 lowest reported temperatures of growth, most of all on the nitrides, against 79 K for guessing their median. In 11 temperatures of decomposition, many only bounds and none on Cu or Ni, it was off by 264 K (51%; +264 K), or 135 K (26%; +84 K) with graphite, against 66 K. Those figures count as 650 °C the 2 that didn't grow below that, and the 7 that didn't decompose (1 with graphite).", "Against the tabulated enthalpies of 26 whole reactions of 12 precursors (halides, carbonyls and RuO₄), for each molecule of precursor, the mean absolute error was 1.57 eV (47% of the mean size) in rev-vdW-DF2, 1.59 (47%) in r²SCAN+rVV10, 1.94 (57%) in optB88-vdW and 1.76 (52%) in RPBE. Every one was too far uphill in every method, so the methods' spread doesn't show this error. VASP repeated three of them in all but RPBE, and was a further 0.05 to 0.36 eV uphill (2% to 13% of the error). In rev-vdW-DF2, 93 differences between them of over 0.3 eV (5.1 on average) were 15% off, and 95% had the right sign. So rev-vdW-DF2 missed our pass mark (0.5 eV and 15%). For 3 that burn two precursors' ligands, the mean absolute error was 5.53 eV (8.9% of the mean size) in rev-vdW-DF2, 4.46 (7.1%) in r²SCAN+rVV10, 5.67 (9.1%) in optB88-vdW and 4.88 (7.8%) in RPBE. So rev-vdW-DF2 missed our pass mark (the same).", "Against 15 barriers of small molecules on Ru, Rh, Ir and NiAl, derived from measurements (three are those of functionals that match molecular beams, one of them RPBE), the mean absolute error was 0.41 eV (46% of the mean size) in rev-vdW-DF2, 0.50 (55%) in r²SCAN+rVV10, 0.35 (39%) in optB88-vdW and 0.16 (18%) in RPBE. On average rev-vdW-DF2 put the 7 from the gas 0.56 eV (77%) too low, the 5 splittings on the surface 0.29 eV (31%) too low and the 3 recombinations 0.28 eV (22%) too high. In rev-vdW-DF2, 29 differences between them of over 0.2 eV (0.87 on average) were 58% off, and 86% had the right sign. So rev-vdW-DF2 missed our pass mark (0.2 eV and 25%, with differences under 50% off and 85% right in sign). RPBE met it. Trends between faces are barely tested. No measured case had a halogen, a precursor or a large ligand, or was on Mo or a silicide.", "Against 9 binding energies of H, O and small molecules on Ru, Rh and Ir, derived from measurements, the mean absolute error was 0.33 eV (29% of the mean size) in rev-vdW-DF2, 0.49 (43%) in r²SCAN+rVV10, 0.33 (29%) in optB88-vdW and 0.29 (25%) in RPBE. In rev-vdW-DF2, all of them were too strong. RPBE's error is mostly that of NH₃ and two alkanes, which it binds too weakly or not at all. In rev-vdW-DF2, 7 differences between them of over 0.2 eV (0.61 on average) were 25% off, and 100% had the right sign. So rev-vdW-DF2 missed our pass mark (0.2 eV and 25%, with differences under 50% off and 85% right in sign). Trends between faces are barely tested. No measured case had a halogen, a precursor or a large ligand, or was on Mo or a compound."], "this_network": {"fragments": 77, "steps": {"with a saddle": 128, "with no saddle on their lowest proposed path": 7, "with an estimated top": 6, "dropped, since a fragment of theirs falls apart by itself": 1}, "layers": 14}, "how_steps_are_given": "Each functional's list is the reaction energy and the barrier (electronic, in eV), and log10 of the rate constant per second at 200, 300 and 400 °C. All are for the bare face, and count from reactants that lie apart, so crowding changes them. A rate is the constant times each reactant's coverage, and a landing's is for one site at its dose's pressure. The bonds and the prefactor are rev-vdW-DF2's, and the prefactor goes with the electronic barrier at 300 °C. The lists of fastest steps rank only scissions, chosen transfers and desorption, and not additions or most other reverse steps, which may be faster.", "cycle": {"simulation": "rev-vdW-DF2's at 400 °C", "outcome": "no growth of W, with solid C favoured", "route": "A closed route for one unit of film, which doesn't run at any useful rate. It's pieced together from the commonest steps in any of that simulation's cycles, with a preference for taking up a co-reactant and for ordinary by-products.", "net": {"reaction": "WOF4(g) + 4/3 Al(CH3)3(g) → W(s) + 4/3 AlF3(g) + CO(g) + 3 CH4(g)", "electronic energy, and free energy at 200, 300 and 400 °C with each gas at 1 bar, in eV": {"rev-vdW-DF2": [-2.81, -4.41, -4.73, -5.04], "r²SCAN+rVV10": [-2.8, -4.4, -4.72, -5.03], "optB88-vdW": [-2.71, -4.31, -4.63, -4.94], "RPBE": [-2.69, -4.29, -4.61, -4.92]}, "agreement": "The functionals agree on the sign at 300 °C, where they differ by up to 0.12 eV, or 3% of its mean size.", "by_other_methods": {"about": "Enthalpy at 298 K, partly from measurement. The gases and the solid's free atoms are in each method, in Gaussians, with rev-vdW-DF2's vibrations. The atoms condense by their elements' measured enthalpies of sublimation (CRC Handbook, 2000), and a compound forms from its elements in rev-vdW-DF2. It has no spin–orbit coupling, whose lowering of a heavy atom would put deposition further downhill. No rate or simulation uses it. Against the tabulated enthalpies of 12 reductions of gaseous halides and oxides by H₂, the mean absolute error was 0.46 eV (20% of the mean size) in ωB97M-V, 0.55 (23%) in ωB97M(2) and 0.35 (15%) in CCSD(T). So ωB97M-V missed our pass mark (0.5 eV and 15%). On the 26 reactions by which the slabs' methods were checked, the mean absolute error was 0.72 eV (21% of the mean size) in ωB97M-V, 0.85 (25%) in ωB97M(2) and 0.32 (9.4%) in CCSD(T). On the 3 that burn ligands, the mean absolute error was 1.68 eV (2.7% of the mean size) in ωB97M-V, 1.68 (2.7%) in ωB97M(2) and 0.32 (2.1%) in CCSD(T) (on the 1 that gave a value). No scored case had Rh or Ir.", "enthalpy_at_25_°C_eV": {"CCSD(T)": -3.97, "ωB97M-V": -3.91, "ωB97M(2)": -3.36}}}, "doses": [{"dose": "WOF4", "sum": "WOF4(g) + 7/3 Al* → W(s) + 4/3 AlF3(g) + AlO*", "steps": [{"step": "WOF4(g) → WOF4*", "rev-vdW-DF2": [-2.87, 0.0, 3.7, 3.6, 3.6], "r²SCAN+rVV10": [-3.4, 0.0, 3.7, 3.6, 3.6], "optB88-vdW": [-2.9, 0.0, 3.7, 3.6, 3.6], "RPBE": [-1.44, 0.0, 3.7, 3.6, 3.6]}, {"step": "WOF4* → WOF3* + F*", "rev-vdW-DF2": [-0.76, 0.15, 11.4, 11.7, 11.9], "r²SCAN+rVV10": [-0.8, 0.19, 11.0, 11.4, 11.6], "optB88-vdW": [-0.76, 0.14, 11.5, 11.7, 11.9], "RPBE": [-0.79, 0.07, 12.3, 12.4, 12.5], "bonds_at_the_saddle": "W–F 2.90 Å", "log10_prefactor": 13.0}, {"step": "WOF3* → WOF2* + F*", "rev-vdW-DF2": [0.15, 0.78, 4.7, 6.2, 7.2], "r²SCAN+rVV10": [0.18, 0.82, 4.3, 5.8, 6.9], "optB88-vdW": [0.15, 0.77, 4.8, 6.2, 7.2], "RPBE": [0.14, 0.76, 5.0, 6.4, 7.4], "bonds_at_the_saddle": "W–F 2.53 Å", "log10_prefactor": 13.0}, {"step": "WOF2* → WF2* + O*", "rev-vdW-DF2": [-0.64, 0.33, 9.1, 9.7, 10.2], "r²SCAN+rVV10": [-0.76, 0.27, 9.8, 10.3, 10.6], "optB88-vdW": [-0.6, 0.35, 8.9, 9.5, 10.0], "RPBE": [-0.41, 0.48, 7.5, 8.4, 9.0], "bonds_at_the_saddle": "W–O 2.62 Å", "log10_prefactor": 12.6}, {"step": "WF2* → WF* + F*", "rev-vdW-DF2": [0.23, 0.71, 5.9, 7.2, 8.1], "r²SCAN+rVV10": [0.23, 0.79, 5.0, 6.5, 7.5], "optB88-vdW": [0.23, 0.71, 5.9, 7.2, 8.2], "RPBE": [0.08, 0.51, 8.1, 9.0, 9.7], "bonds_at_the_saddle": "W–F 2.59 Å", "log10_prefactor": 13.5}, {"step": "WF* → W* + F*", "rev-vdW-DF2": [0.62, 0.96, 2.4, 4.1, 5.4], "r²SCAN+rVV10": [0.65, 1.06, 1.3, 3.2, 4.6], "optB88-vdW": [0.61, 0.93, 2.6, 4.4, 5.6], "RPBE": [0.86, 1.13, 0.5, 2.6, 4.1], "bonds_at_the_saddle": "W–F 3.23 Å", "log10_prefactor": 12.5}, {"step": "Al* + F* → AlF*", "times": "4/3", "rev-vdW-DF2": [-0.79, 0.31, 9.4, 9.9, 10.3], "r²SCAN+rVV10": [-0.79, 0.44, 8.0, 8.9, 9.4], "optB88-vdW": [-0.81, 0.3, 9.5, 10.0, 10.4], "RPBE": [-1.05, 0.25, 10.0, 10.5, 10.8], "bonds_at_the_saddle": "Al–F 2.63 Å", "log10_prefactor": 12.7}, {"step": "AlF* + F* → AlF2*", "times": "4/3", "rev-vdW-DF2": [-0.24, 0.26, 9.9, 10.4, 10.8], "r²SCAN+rVV10": [-0.22, 0.33, 9.2, 9.9, 10.3], "optB88-vdW": [-0.27, 0.25, 10.1, 10.5, 10.9], "RPBE": [-0.27, 0.2, 10.6, 11.0, 11.3], "bonds_at_the_saddle": "Al–F 3.13 Å", "log10_prefactor": 12.8}, {"step": "AlF2* + F* → AlF3*", "times": "4/3", "rev-vdW-DF2": [-0.48, 0.1, 10.8, 11.0, 11.2], "r²SCAN+rVV10": [-0.51, 0.09, 10.9, 11.1, 11.2], "optB88-vdW": [-0.53, 0.09, 11.0, 11.2, 11.3], "RPBE": [-0.49, 0.14, 10.5, 10.7, 10.9], "bonds_at_the_saddle": "Al–F 3.28 Å", "log10_prefactor": 11.9}, {"step": "AlF3* → AlF3(g)", "times": "4/3", "rev-vdW-DF2": [1.97, 1.97, -3.8, -0.3, 2.2], "r²SCAN+rVV10": [2.36, 2.36, -7.9, -3.7, -0.7], "optB88-vdW": [2.0, 2.0, -4.1, -0.5, 1.9], "RPBE": [1.31, 1.31, 3.3, 5.6, 7.1], "log10_prefactor": 17.1}, {"step": "Al* + O* → AlO*", "rev-vdW-DF2": [0.41, 0.48, 7.8, 8.7, 9.3], "r²SCAN+rVV10": [0.52, 0.62, 6.3, 7.5, 8.3], "optB88-vdW": [0.39, 0.47, 7.9, 8.8, 9.4], "RPBE": [0.47, 0.53, 7.2, 8.2, 8.9], "bonds_at_the_saddle": "Al–O 2.51 Å", "log10_prefactor": 12.9}, {"step": "W* → W(s)", "reaction_energy_eV": {"rev-vdW-DF2": -1.3, "r²SCAN+rVV10": -1.36, "optB88-vdW": -1.22, "RPBE": -1.2}}]}, {"dose": "Al(CH3)3", "sum": "4/3 Al(CH3)3(g) + AlO* → 7/3 Al* + CO(g) + 3 CH4(g)", "steps": [{"step": "Al(CH3)3(g) → Al(CH3)3*", "times": "4/3", "rev-vdW-DF2": [-1.88, 0.0, 5.0, 4.9, 4.9], "r²SCAN+rVV10": [-2.29, 0.0, 5.0, 4.9, 4.9], "optB88-vdW": [-1.76, 0.0, 5.0, 4.9, 4.9], "RPBE": [-0.6, 0.0, 5.0, 4.0, 3.3]}, {"step": "Al(CH3)3* → Al(CH3)2* + CH3*", "times": "4/3", "rev-vdW-DF2": [-0.66, 0.05, 12.3, 12.4, 12.5], "r²SCAN+rVV10": [-0.7, 0.08, 11.9, 12.2, 12.3], "optB88-vdW": [-0.6, 0.02, 12.6, 12.7, 12.8], "RPBE": [-0.79, 0.0, 13.0, 13.1, 13.1], "bonds_at_the_saddle": "Al–C 2.16 Å", "log10_prefactor": 12.9}, {"step": "Al(CH3)2* → Al(CH3)* + CH3*", "times": "4/3", "note": "Its lowest proposed path had no saddle. Any further barrier is the height of a pose on that path over the lowest one.", "rev-vdW-DF2": [-0.77, 0.0, 13.0, 13.1, 13.1], "r²SCAN+rVV10": [-0.89, 0.0, 13.0, 13.1, 13.1], "optB88-vdW": [-0.66, 0.0, 13.0, 13.1, 13.1], "RPBE": [-0.68, 0.0, 13.0, 13.1, 13.1], "log10_prefactor": 13.1}, {"step": "AlO* → Al* + O*", "rev-vdW-DF2": [-0.41, 0.07, 11.9, 12.0, 12.1], "r²SCAN+rVV10": [-0.52, 0.1, 11.6, 11.8, 11.9], "optB88-vdW": [-0.39, 0.09, 11.7, 11.9, 12.0], "RPBE": [-0.47, 0.06, 12.0, 12.1, 12.2], "bonds_at_the_saddle": "Al–O 2.51 Å", "log10_prefactor": 12.6}, {"step": "CH3* → CH2* + H*", "rev-vdW-DF2": [-0.43, 0.58, 8.4, 9.3, 10.0], "r²SCAN+rVV10": [-0.52, 0.62, 8.0, 8.9, 9.6], "optB88-vdW": [-0.39, 0.6, 8.1, 9.1, 9.7], "RPBE": [-0.39, 0.62, 8.0, 9.0, 9.7], "bonds_at_the_saddle": "C–H 1.69 Å", "log10_prefactor": 14.4}, {"step": "CH2* → CH* + H*", "rev-vdW-DF2": [-0.88, 0.18, 11.9, 12.1, 12.2], "r²SCAN+rVV10": [-1.08, 0.09, 12.8, 12.9, 12.9], "optB88-vdW": [-0.86, 0.22, 11.4, 11.7, 11.9], "RPBE": [-0.92, 0.15, 12.2, 12.3, 12.5], "bonds_at_the_saddle": "C–H 1.46 Å", "log10_prefactor": 13.7}, {"step": "CH* → C* + H*", "rev-vdW-DF2": [0.11, 1.28, 0.6, 2.8, 4.4], "r²SCAN+rVV10": [0.01, 1.27, 0.7, 2.9, 4.4], "optB88-vdW": [0.17, 1.33, 0.1, 2.3, 4.0], "RPBE": [0.25, 1.32, 0.2, 2.5, 4.1], "bonds_at_the_saddle": "C–H 1.58 Å", "log10_prefactor": 14.1}, {"step": "C* + O* → CO*", "rev-vdW-DF2": [1.85, 2.49, -13.0, -8.4, -5.2], "r²SCAN+rVV10": [2.06, 2.76, -15.9, -10.8, -7.2], "optB88-vdW": [1.81, 2.45, -12.6, -8.0, -4.9], "RPBE": [1.53, 2.36, -11.6, -7.2, -4.2], "bonds_at_the_saddle": "C–O 1.88 Å", "log10_prefactor": 13.5}, {"step": "CO* → CO(g)", "rev-vdW-DF2": [2.05, 2.05, -5.1, -1.4, 1.2], "r²SCAN+rVV10": [2.33, 2.33, -8.1, -3.9, -1.0], "optB88-vdW": [1.95, 1.95, -4.0, -0.5, 1.9], "RPBE": [1.52, 1.52, 0.5, 3.2, 5.1], "log10_prefactor": 16.6}, {"step": "Al(CH3)* + H* → Al* + CH4*", "times": "3", "rev-vdW-DF2": [0.79, 1.96, -7.9, -4.2, -1.7], "r²SCAN+rVV10": [0.98, 2.1, -9.3, -5.4, -2.7], "optB88-vdW": [0.75, 2.0, -8.3, -4.6, -2.0], "RPBE": [0.78, 2.04, -8.6, -4.9, -2.2], "bonds_at_the_saddle": "Al–C 2.14 Å, C–H 1.49 Å", "log10_prefactor": 13.0}, {"step": "CH4* → CH4(g)", "times": "3", "rev-vdW-DF2": [0.12, 0.12, 11.3, 11.3, 11.3], "r²SCAN+rVV10": [0.15, 0.15, 11.0, 11.0, 11.1], "optB88-vdW": [0.15, 0.15, 10.9, 11.0, 11.0], "RPBE": [-0.07, 0.0, 13.0, 13.0, 12.7], "log10_prefactor": 12.4}, {"step": "Al(CH3)F* → Al(CH3)* + F*", "times": "5/3", "rev-vdW-DF2": [0.21, 0.44, 8.5, 9.3, 9.9], "r²SCAN+rVV10": [0.19, 0.48, 8.1, 9.0, 9.6], "optB88-vdW": [0.25, 0.46, 8.3, 9.1, 9.7], "RPBE": [0.24, 0.42, 8.7, 9.5, 10.0], "bonds_at_the_saddle": "Al–F 3.17 Å", "log10_prefactor": 13.2}, {"step": "Al* + F* → AlF*", "times": "5/3", "values": "as above"}, {"step": "AlF* + CH3* → Al(CH3)F*", "times": "5/3", "note": "Its lowest proposed path had no saddle. Any further barrier is the height of a pose on that path over the lowest one.", "rev-vdW-DF2": [0.65, 0.65, 6.6, 8.0, 9.0], "r²SCAN+rVV10": [0.77, 0.77, 5.4, 7.0, 8.2], "optB88-vdW": [0.5, 0.5, 7.9, 8.8, 9.4], "RPBE": [0.46, 0.47, 7.5, 8.4, 9.1], "log10_prefactor": 13.8}]}]}, "competing_reactions": {"fastest_steps_of_each_reactant_and_ligand": {"WOF4*": [{"step": "WOF4* + Al* → WOF3* + AlF*", "note": "Its top isn't a converged saddle, but is held where a learned potential's was.", "rev-vdW-DF2": [-1.55, 0.03, 12.8, 12.8, 12.9], "r²SCAN+rVV10": [-1.58, 0.05, 12.6, 12.6, 12.7], "optB88-vdW": [-1.57, 0.01, 13.0, 13.0, 13.0], "RPBE": [-1.84, 0.25, 10.4, 10.9, 11.2], "log10_prefactor": 13.0}, {"step": "WOF4* + Al(CH3)2* → Al(CH3)2F* + WOF3*", "note": "Its top isn't a converged saddle, but is held where a learned potential's was.", "rev-vdW-DF2": [-1.36, 0.0, 12.7, 12.7, 12.7], "r²SCAN+rVV10": [-1.44, 0.04, 12.3, 12.4, 12.4], "optB88-vdW": [-1.22, 0.0, 13.0, 13.1, 13.1], "RPBE": [-1.13, 0.25, 10.1, 10.6, 10.9], "log10_prefactor": 12.8}, {"step": "WOF4* → WOF3* + F*", "values": "as above"}, {"step": "WOF4* → WOF4(g)", "rev-vdW-DF2": [2.87, 2.87, -12.5, -7.3, -3.7], "r²SCAN+rVV10": [3.4, 3.4, -18.1, -12.0, -7.7], "optB88-vdW": [2.9, 2.9, -12.8, -7.6, -3.9], "RPBE": [1.44, 1.44, 2.7, 5.2, 7.0], "log10_prefactor": 17.9}], "Al(CH3)3*": [{"step": "Al(CH3)3* → Al(CH3)2* + CH3*", "values": "as above"}, {"step": "WOF4* + Al(CH3)3* → Al(CH3)3F* + WOF3*", "note": "In DFT further bonds parted beyond its top.", "rev-vdW-DF2": [-0.59, 0.21, 10.2, 10.6, 10.9], "r²SCAN+rVV10": [-0.54, 0.31, 9.0, 9.7, 10.1], "optB88-vdW": [-0.67, 0.13, 10.9, 11.3, 11.5], "RPBE": [-0.75, 0.32, 9.0, 9.6, 10.1], "bonds_at_the_saddle": "W–F 2.19 Å, Al–F 2.85 Å", "log10_prefactor": 12.4}, {"step": "Al(CH3)3* → Al(CH3)3(g)", "rev-vdW-DF2": [1.88, 1.88, -0.7, 2.8, 5.2], "r²SCAN+rVV10": [2.29, 2.29, -5.1, -0.9, 2.1], "optB88-vdW": [1.76, 1.76, 0.6, 3.8, 6.1], "RPBE": [0.6, 0.6, 12.9, 13.1, 13.1], "log10_prefactor": 19.3}], "CH3*": [{"step": "CH3* → CH2* + H*", "values": "as above"}, {"step": "CH3* + O* → CH2* + OH*", "rev-vdW-DF2": [0.86, 1.4, -0.7, 1.7, 3.4], "r²SCAN+rVV10": [0.89, 1.47, -1.5, 1.0, 2.8], "optB88-vdW": [0.88, 1.46, -1.4, 1.1, 2.9], "RPBE": [0.9, 1.45, -1.3, 1.2, 3.0], "bonds_at_the_saddle": "C–H 1.59 Å, H–O 1.21 Å", "log10_prefactor": 14.0}, {"step": "CH3* → CH3(g)", "rev-vdW-DF2": [2.71, 2.71, -11.5, -6.5, -3.1], "r²SCAN+rVV10": [2.76, 2.76, -11.9, -6.9, -3.4], "optB88-vdW": [2.58, 2.58, -10.0, -5.3, -2.1], "RPBE": [2.09, 2.09, -4.8, -1.1, 1.5], "log10_prefactor": 17.3}]}, "the_precursor_alone": {"about": "One dose and purge of the precursor on the clean face at 400 °C, in rev-vdW-DF2's simulation.", "gases_given_off_less_taken_up_per_nm2": {"WOF4(g)": -49, "WF6(g)": 26, "WO2F2(g)": 18, "WF5(g)": 0.071}, "left_on_each_nm2": {"O*": 13, "F*": 0.09}, "doubt": "For its gases to leave at 400 °C, the model's crowding has to weaken their binding: WO2F2's by at least 1.2 eV. On a real face they may stay, or react in another way.", "one_of_its_routes": "WOF4(g) → 1/2 WF6(g) + 1/2 WO2F2(g)", "steps": [{"step": "WOF4(g) → WOF4*", "values": "as above"}, {"step": "WOF4* → WF4* + O*", "times": "1/2", "rev-vdW-DF2": [-0.96, 0.14, 11.0, 11.2, 11.4], "r²SCAN+rVV10": [-1.1, 0.08, 11.6, 11.7, 11.8], "optB88-vdW": [-0.94, 0.15, 10.8, 11.1, 11.3], "RPBE": [-0.91, 0.2, 10.4, 10.7, 11.0], "bonds_at_the_saddle": "W–O 2.47 Å", "log10_prefactor": 12.5}, {"step": "WOF4* → WOF3* + F*", "times": "1/2", "values": "as above"}, {"step": "WOF3* → WOF2* + F*", "times": "1/2", "values": "as above"}, {"step": "WF4* + F* → WF5*", "times": "1/2", "rev-vdW-DF2": [0.54, 0.82, 2.9, 4.5, 5.5], "r²SCAN+rVV10": [0.55, 0.82, 2.9, 4.5, 5.5], "optB88-vdW": [0.55, 0.83, 2.9, 4.4, 5.5], "RPBE": [0.55, 0.9, 2.1, 3.8, 5.0], "bonds_at_the_saddle": "W–F 2.09 Å", "log10_prefactor": 11.7}, {"step": "WF5* + F* → WF6*", "times": "1/2", "rev-vdW-DF2": [1.99, 1.99, -7.1, -3.3, -0.6], "r²SCAN+rVV10": [2.14, 2.14, -8.7, -4.6, -1.7], "optB88-vdW": [1.86, 1.86, -5.7, -2.1, 0.4], "RPBE": [1.49, 1.49, -2.4, 0.1, 1.9], "bonds_at_the_saddle": "W–F 2.18 Å", "log10_prefactor": 14.2}, {"step": "WF6* → WF6(g)", "times": "1/2", "rev-vdW-DF2": [1.14, 1.14, 3.7, 5.6, 7.0], "r²SCAN+rVV10": [1.62, 1.62, -1.5, 1.4, 3.4], "optB88-vdW": [1.32, 1.32, 1.8, 4.1, 5.7], "RPBE": [0.17, 0.17, 13.0, 13.1, 13.1], "log10_prefactor": 15.7}, {"step": "WOF2* + O* → WO2F2*", "times": "1/2", "rev-vdW-DF2": [0.53, 0.8, 4.1, 5.6, 6.6], "r²SCAN+rVV10": [0.55, 0.81, 4.0, 5.5, 6.5], "optB88-vdW": [0.56, 0.8, 4.1, 5.6, 6.6], "RPBE": [0.66, 0.78, 4.3, 5.8, 6.8], "bonds_at_the_saddle": "W–O 2.71 Å", "log10_prefactor": 12.6}, {"step": "WO2F2* → WO2F2(g)", "times": "1/2", "rev-vdW-DF2": [3.74, 3.74, -21.5, -14.7, -9.9], "r²SCAN+rVV10": [4.34, 4.34, -27.9, -20.0, -14.4], "optB88-vdW": [3.7, 3.7, -21.0, -14.3, -9.6], "RPBE": [2.24, 2.24, -5.5, -1.5, 1.3], "log10_prefactor": 18.2}]}, "by_thermodynamics": {"about": "Each reactant's most favourable overall reaction by itself or with the film, whatever its rate, among the calculated solids and this network's gases, by rev-vdW-DF2's free energy at 300 °C.", "WOF4": "none", "Al(CH3)3": {"reaction": "13/4 W(s) + Al(CH3)3(g) → 1/4 WAl4(s) + 3 WC(s) + 9/2 H2(g)", "electronic energy, and free energy at 200, 300 and 400 °C with each gas at 1 bar, in eV": {"rev-vdW-DF2": [-0.54, -2.71, -3.0, -3.29], "r²SCAN+rVV10": [-0.1, -2.28, -2.56, -2.85], "optB88-vdW": [-0.28, -2.45, -2.74, -3.03], "RPBE": [0.83, -1.34, -1.63, -1.92]}, "agreement": "The functionals agree on the sign at 300 °C, where they differ by up to 1.37 eV, or 55% of its mean size."}}, "decomposition_in_the_gas": {"method": "Single points in Gaussian bases in our DFT code, on PBE0-D3(BJ) structures, for the single steps that a search with the learned potential OrbMol-v2 found likeliest. Saddles have transition-state theory's rates, and bonds that break without one a ceiling, from rejoining at every collision. The rates are for 10 Pa of the vapour in 100 Pa of N2, and are forward ones alone, so less is lost where the products rejoin. Surfaces, chains and routes of several steps aren't counted, and can be far faster. Against 5 measured rates of silanes' and aluminium alkyls' eliminations at high pressure, the rates were off by a mean factor of 18.1 in ωB97M-V, 19.8 in PBE0-D3(BJ) and 86.0 in r²SCAN-D4. As free-energy barriers, in ωB97M-V, 8 differences between them of over 0.2 eV (0.68 on average) were 29% off, and 100% had the right sign. So ωB97M-V missed our pass mark (tenfold, with differences under 50% off and 85% right in sign). No transition metal's rate was checked, nor the slowing at low pressure. These rates aren't in the simulation.", "WOF4": {"fastest_at_400_°C": "WOF4 → WOF3 + F", "log10 of a ceiling on the calculated channels' forward rate per second at 200, 300 and 400 °C": {"ωB97M-V": [-39.7, -29.6, -22.5], "PBE0-D3(BJ)": [-39.5, -29.4, -22.4], "r²SCAN-D4": [-42.5, -31.9, -24.5], "ωB97M(2)": [-40.7, -30.4, -23.2], "CCSD(T)": [-40.8, -30.5, -23.3]}}, "Al(CH3)3": {"fastest_at_400_°C": "Al(CH3)3 → Al(CH3)2 + CH3", "log10 of a ceiling on the calculated channels' forward rate per second at 200, 300 and 400 °C": {"ωB97M-V": [-21.6, -14.8, -9.9], "PBE0-D3(BJ)": [-18.9, -12.6, -8.1], "r²SCAN-D4": [-17.6, -11.4, -7.1], "ωB97M(2)": [-21.1, -14.3, -9.6], "CCSD(T)": [-20.3, -13.7, -9.0]}}}}, "simulated_growth": {"about": "Simulated every 25 °C. Growth is the metal's atoms a nm² in the last cycle, and counts from 0.15. It's unlimited, as in chemical vapour deposition, if it's over 30 or if a dose of the precursor by itself still deposits over a quarter as much after 200 to 1,900 s of it, on the shared steps, which lack any traps or routes that this cycle's add. That deposit may then still be changing, by tenfold or more. What one reactant deposits otherwise is named at about that share, and etching is a net loss of the metal. Such rates assume an endless supply of gas. Self-limited growth needn't be saturated, since the cycle may clear the residues that stop a reactant by itself. A window is where growth is self-limited, the metal's share of the deposit is within 9 at.% of the film's, the precursor doesn't go on depositing with its residues, and no foreign solid is named. One is named only if it's favoured at the end of every dose (in unlimited growth, of the precursor's), among the elements and the incomplete set of compounds, nearly all binary, that were calculated. The face also has to hold over one atom a nm² of each of its foreign elements, even if only in whole ligands, so a solid may be favoured within a window too. Of several, the one that gains most for each of its atoms is named, though another may be more stable. All four functionals put every checked deposition from a halide, a carbonyl or RuO4 too far uphill, by about half of its enthalpy's mean size, so a lack of growth, or etching, may be false even where they agree.", "doubt": "AlF or WO2F2 leaves as fast as its vapour pressure in the model allows at 200 to 250 and 450 °C in r²SCAN+rVV10; 175 to 200 °C in optB88-vdW. That rate is an upper bound, and the pressure can be several powers of ten off, so any etching, onset or end of growth there is unsure. Near or below the simulated amounts of O*, DFT's layers rebuild the face or react, so their saturation is unsure, and a real face may go on reacting.", "rev-vdW-DF2": {"outcomes": {"50 to 275 °C": "no growth of W, with solid C favoured", "300 to 375 °C": "no growth of W, with solid Al2O3 favoured", "400 °C": "no growth of W, with solid C favoured", "425 °C": "no growth of W, with solid Al2O3 favoured", "450 to 650 °C": "no growth of W, with solid C favoured"}, "°C": [100, 150, 200, 250, 300, 350, 400], "W in a cycle": [0, 0, 0, 0, 0, 0, 0], "W from the precursor alone": [0, 0.013, 0.026, 0, 0, 0, 0], "still_changing_in_the_last_cycle": "600 to 650 °C", "at_400_°C_where_the_cycles_give_no_growth": {"left_on_each_nm2": {"Al*": 8.7, "C2*": 7.0, "AlO*": 4.0, "Al(CH3)*": 2.1}}}, "r²SCAN+rVV10": {"outcomes": {"50 to 250 °C": "no growth of W, with solid C favoured", "275 to 450 °C": "no growth of W, with solid Al2O3 favoured", "475 to 500 °C": "no growth of W, with solid C favoured", "525 to 600 °C": "no growth of W, with solid Al2O3 favoured", "625 °C": "no growth of W, with solid C favoured", "650 °C": "no growth of W, with solid Al2O3 favoured"}, "°C": [100, 150, 200, 250, 300, 350, 400], "W in a cycle": [0, 0.0059, 0, 0, 0, 0, 0], "W from the precursor alone": [0, 0, 0.024, 0.0093, 0, 0, 0], "still_changing_in_the_last_cycle": "150, 450 and 650 °C", "at_400_°C_where_the_cycles_give_no_growth": {"left_on_each_nm2": {"Al*": 11, "O*": 7.9, "AlO*": 4.5, "C2*": 3.1}}}, "optB88-vdW": {"outcomes": {"50 to 225 °C": "no growth of W, with solid C favoured", "250 to 450 °C": "no growth of W, with solid Al2O3 favoured", "475 to 650 °C": "no growth of W, with solid C favoured"}, "°C": [100, 150, 200, 250, 300, 350, 400], "W in a cycle": [0, 0, 0, 0, 0, 0, 0], "W from the precursor alone": [0, 0.0091, 0.025, 0, 0, 0, 0], "still_changing_in_the_last_cycle": "575 to 625 °C", "at_400_°C_where_the_cycles_give_no_growth": {"left_on_each_nm2": {"Al*": 11, "C2*": 7.0, "AlO*": 4.5, "Al(CH3)*": 1.3}, "most_limiting_step": "CH3* → CH3(g), in the dose and purge of Al(CH3)3. Its barrier on the bare face is 2.58 eV. Made ten times faster both ways, it raises the growth a few cycles later from 3e-08 to 7.1e-06, the most of 48 tried that pile up no residue. Over the last 20 of 200 more cycles the mean growth is 5.3e-06 with that haste, and 5e-09 without."}}, "RPBE": {"outcomes": {"50 to 250 °C": "no growth of W, with solid C favoured", "275 to 525 °C": "no growth of W, with solid Al2O3 favoured", "550 to 650 °C": "no growth of W, with solid C favoured"}, "°C": [100, 150, 200, 250, 300, 350, 400], "W in a cycle": [0, 0, 0, 0, 0, 0, 0], "W from the precursor alone": [0, 0.025, 0.019, 0, 0, -0.017, -0.23], "still_changing_in_the_last_cycle": "550 to 625 °C", "at_400_°C_where_the_cycles_give_no_growth": {"left_on_each_nm2": {"Al*": 14, "C2*": 6.6, "AlO*": 5.2, "O*": 0.73}, "most_limiting_step": "None was confirmed. Making C* + O* → CO* ten times faster both ways raises the growth a few cycles later from 1.7e-05 to 0.00072, the most of 32 tried that pile up no residue, but that gain fades. Over the last 20 of 200 more cycles the mean growth is 5.2e-07 with that haste, and 1e-06 without. No other step was followed so long."}}, "rev-vdW-DF2, if every adsorbate crowds every other": {"50 to 75 °C": "no growth of W", "100 °C": "no growth of W, with solid WC favoured", "125 to 225 °C": "no growth of W, with solid AlF3 favoured", "250 to 275 °C": "no growth of W, with solid WC favoured", "300 to 600 °C": "no growth of W", "625 to 650 °C": "self-limited growth"}, "rev-vdW-DF2, if a metal atom can join or leave the film with one halogen, as at a kink": {"50 to 275 °C": "no growth of W, with solid C favoured", "300 to 425 °C": "no growth of W, with solid Al2O3 favoured", "450 to 650 °C": "no growth of W, with solid C favoured"}}, "one_simulated_cycle": {"about": "Cycle 100 of rev-vdW-DF2's simulation at 400 °C, on each nm². Only the largest amounts are given.", "doses": [{"dose": "WOF4", "gases_given_off_less_taken_up": {}, "left_after_its_purge": {"Al*": 8.7, "C2*": 7.0, "AlO*": 4.0, "Al(CH3)*": 2.1, "AlF*": 0.2}}, {"dose": "Al(CH3)3", "gases_given_off_less_taken_up": {"CH3(g)": 0.0053}, "left_after_its_purge": {"Al*": 8.7, "C2*": 7.0, "AlO*": 4.0, "Al(CH3)*": 2.1, "AlF*": 0.2}}], "atoms_still_piling_up_in_each_cycle": {"H": 0.0084}}, "simulated_window_up_to_400_°C": {"rev-vdW-DF2": "none", "r²SCAN+rVV10": "none", "optB88-vdW": "none", "RPBE": "none", "agreement": "No functional has one.", "rev-vdW-DF2, if every adsorbate crowds every other": "none", "rev-vdW-DF2, if a metal atom can join or leave the film with one halogen, as at a kink": "none"}}